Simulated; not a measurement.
{"formula": "Sc7Co2Te2", "space_group": "Imm2", "property": "magnetic ground state among collinear orders", "method": {"name": "r²SCAN", "program": "dft", "known_error": "On metals of V to Ni other than oxides and halides in our tests, it told rightly whether a magnet has a net moment or is an antiferromagnet in 82 of 96, made strong magnets' net moments 14% too large on average, and gave moments to 13 of 22 that have no magnetic order. Its competing phases and elements may have used any of our builds. Put on one zero, their energies agreed within 0.13 meV per atom in nine of ten, but about one magnetic run in fifty ended in another state."}, "notes": ["The moments are spins alone, and a site's is that within a sphere whose radius is about 0.4 of its atom's shortest bond.", "A label such as Sc2 counts that element's sites, in the structure's order.", "Plain r²SCAN's moments in the antiferromagnetic metals that we tested were about right where the measured ones are large, but 1 to 2 μB too high where those are about 2 μB or less. Plain r²SCAN also gives moments, small or large, to many metals that have no magnetic order."], "caution": "Some of these results are doubtful; see the notes after them.", "structure": {"cell": {"a": 3.646, "b": 14.533, "c": 8.848}, "sites": [["Sc", "2a", 0, 0, 0], ["Sc", "4d", 0, 0.1361, 0.417], ["Sc", "4d", 0, 0.3134, 0.6262], ["Sc", "4d", 0, 0.3501, 0.2702], ["Co", "4d", 0, 0.2369, 0.9354], ["Te", "2a", 0, 0, 0.6654], ["Te", "2b", 0, 0.5, 0.7638]], "relaxed_in": "r²SCAN", "starting_structure": "a calculated one, made by putting other elements into a structure from the Materials Project or the Crystallography Open Database and relaxing it with the learned potential PET-OMat"}, "values": {"magnetic_order": "antiferromagnetic", "kind_of_order_is_decided_in_this_method": true, "net_moment_μB_per_formula_unit": 0.0, "site_moments_μB": {"Sc2": [0.1, -0.1, 0.03, -0.03], "Sc3": [0.05, -0.05, 0.02, -0.02], "Co": [0.31, -0.31, 0.29, -0.29]}, "list_of_orders": [{"order": "another order (0.3 μB on only half of the Co)", "energy_meV_per_magnetic_atom": -4.6}, {"order": "another order (0.2 μB on only half of the Co)", "energy_meV_per_magnetic_atom": -4.6}, {"order": "spins opposed in none of the Co–Co pairs at 4.83 Å and all at 6.73 Å (0.2 μB on Co)", "energy_meV_per_magnetic_atom": -2.6}, {"order": "no moments", "energy_meV_per_magnetic_atom": 0}]}, "ground_state": {"method": "r²SCAN", "program": "dft", "energy_above_hull_meV_per_atom": 30}, "notes_on_the_results": {"notes": ["By their coarse meshes of k-points, the list's energies can be several meV off.", "Spins are parallel out to 3.65 Å, and opposed in half of the Co–Co pairs at 4.80 Å. The spins form (011) layers 3.6 to 4.0 Å apart, two up and two down. DFT often gives a metal weak moments that the real one lacks, so this one's may not be real.", "This is the lowest state found from nine collinear starts. The list's distances and energies, per Co, are from rougher runs with fewer k-points, on the structure relaxed from parallel spins. The order that ends lowest has half at 4.83 Å and all at 6.73 Å opposed. With the two compared states relaxed and with the full k-points, this state lies 8.0 meV per Co below the state without moments.", "In its magnetic order, a distortion shifts atoms by up to 0.02 Å, which is averaged out in the structure that is given.", "Its bands and formation energy have no values with spin–orbit coupling, since the further runs for that didn't find the crystal's magnetic state again.", "The sizes of their spin moments in μB with the coupling, and in brackets without it, are: Co 0.25 (0.26)."]}}